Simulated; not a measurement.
{"material": "amorphous As₃₈Ge₂₂Te₄₀", "nominal_atomic_percent": {"As": 38.0, "Ge": 22.0, "Te": 40.0}, "how_its_cells_were_made": "A learned potential (a NEP) cooled 6 melts of about 100 atoms (starting temperature 1200 K) at 0.7 K/ps, under 0.3 GPa, and another, PET-MAD, annealed them. VASP, in r²SCAN+rVV10 without spin, then relaxed each glass's atoms and volume at 0 K. The melts were cooled under a load, which was chosen to bring six trial glasses near their measured densities. So fast a quench leaves more disorder than a real glass has, and the composition may really crystallise or unmix.", "cell": "Number 1 of 6. One cell's values scatter about the glass's.", "atoms_in_the_cell": {"As": 38, "Ge": 22, "Te": 40}, "structure": {"method": "A learned potential's quench, last relaxed in r²SCAN+rVV10 by our DFT code.", "cubic_cell_side_angstrom": 14.412, "positions_angstrom": {"As": [[11.91, 0.32, 10.74], [10.1, 11.29, 1.96], [1.57, 11.73, 7.35], [8.52, 7.08, 3.39], [0.17, 6.15, 1.23], [10.85, 1.85, 1.34], [11.62, 10.4, 3.73], [5.08, 8.95, 14.06], [1.28, 8.74, 12.75], [8.48, 0.56, 8.56], [10.92, 10.79, 9.5], [7.88, 0.19, 10.98], [8.93, 7.41, 10.21], [2.64, 5.94, 1.29], [6.49, 10.6, 2.44], [11.9, 6.64, 2.6], [7.86, 3.05, 8.29], [13.74, 7.81, 14.01], [12.05, 4.44, 3.77], [7.23, 13.87, 6.55], [12.57, 11.39, 13.05], [7.31, 9.92, 0.19], [12.9, 7.42, 10.08], [13.52, 9.77, 2.24], [2.81, 1.39, 6.39], [0.12, 2.73, 1.99], [12.69, 11.53, 6.6], [2.85, 4.58, 7.02], [8.75, 12.47, 11.79], [0.25, 12.52, 5.4], [10.65, 8.15, 4.11], [0.11, 4.07, 4.15], [7.63, 9.28, 11.14], [5.54, 12.79, 1.83], [6.73, 8.14, 4.75], [8.49, 11.13, 9.74], [4.29, 9.56, 1.93], [14.07, 7.53, 3.24]], "Ge": [[6.01, 9.98, 7.3], [5.03, 7.51, 3.07], [4.23, 11.07, 13.14], [2.42, 4.32, 9.48], [9.32, 13.09, 3.51], [5.8, 3.91, 4.36], [11.17, 12.47, 11.35], [2.96, 0.07, 13.83], [2.92, 0.6, 4.0], [4.31, 6.54, 7.47], [3.36, 13.39, 6.92], [8.06, 7.67, 1.0], [0.65, 2.43, 11.99], [1.06, 12.66, 11.77], [10.95, 8.7, 10.83], [2.39, 3.47, 1.21], [9.91, 1.35, 11.86], [9.78, 3.83, 11.96], [11.31, 7.69, 6.47], [5.69, 9.05, 9.67], [13.38, 3.63, 8.11], [13.74, 6.26, 12.09]], "Te": [[3.2, 14.19, 11.15], [1.9, 6.41, 11.72], [0.97, 1.99, 9.38], [14.37, 9.54, 10.58], [4.35, 2.06, 2.31], [10.89, 9.35, 13.35], [2.99, 6.12, 3.87], [7.15, 4.25, 12.27], [3.57, 8.89, 6.59], [3.83, 10.68, 10.58], [8.91, 11.9, 5.81], [0.65, 5.81, 7.8], [5.95, 2.92, 10.11], [5.69, 13.25, 13.61], [12.12, 12.62, 0.96], [9.22, 0.43, 14.24], [13.95, 2.18, 5.85], [9.09, 8.43, 7.71], [14.28, 0.27, 13.24], [5.21, 6.51, 9.91], [5.33, 2.13, 6.47], [1.95, 11.73, 14.24], [3.06, 2.99, 13.1], [8.37, 2.94, 4.58], [0.73, 0.29, 2.62], [7.21, 0.09, 2.9], [11.17, 0.54, 3.62], [9.53, 6.36, 13.76], [5.55, 12.63, 8.31], [6.13, 5.89, 1.34], [11.24, 5.06, 6.18], [1.15, 10.84, 3.56], [13.94, 12.91, 8.56], [3.99, 12.63, 4.47], [13.58, 9.05, 6.67], [12.88, 3.83, 12.49], [10.01, 4.06, 9.32], [6.6, 5.95, 6.26], [11.03, 0.25, 8.2], [9.1, 3.75, 2.04]]}}, "density": {"method": "The volume that VASP's r²SCAN+rVV10 gave after the learned potential's quench.", "known_error": "It was about 4% under the measured density in 32 chalcogenide glasses and films.", "g_per_cm3": 5.3}, "thermal_conductivity": {"method": "Calculated by the harmonic theory of Allen and Feldman, in r²SCAN+rVV10 without spin, by our plane-wave PAW DFT code. That relaxed the cell's atoms again at its volume, to 0.003 eV/Å, and found its force constants by perturbation theory, at 300 eV and Γ. They were interpolated to 4×4×4 wavevectors. The long-ranged forces of the Born charges are left out in this cell, where the filled and empty levels at that k-point, which may be a defect's, lie within 0.5 eV, and the levels there are smeared by 0.05 eV. A mode's diffusivity sums its couplings to the others by the heat flux, and we gave that sum's delta function a Gaussian's standard deviation of 0.35 meV, which is four spacings of the lower half of the modes. The modes have Bose–Einstein statistics, and the structure is frozen at every temperature. Anharmonicity, the long free paths of sound waves, any electrons' heat and a film's interfaces are left out.", "known_error": "It usually reads low, and it failed its check on changes. For about 35 chalcogenide glasses and films at room temperature, it gave a median of about 0.75 of the measured value, and 0.6 to 1.15 for eight in ten. Most bulk selenides read about 0.7, as did Ge₂Sb₂Te₅, the best-measured film, while one laboratory's films and two Te-rich glasses mostly read high. It followed the changes among bulk Ge–Ga–Se glasses, but among like tellurides it did worse than assuming none. Other temperatures are unchecked, and many such glasses soften or crystallise below 600 K.", "at_300_k_w_per_m_k": 0.148, "along_x_y_and_z_at_300_k_w_per_m_k": [0.145, 0.163, 0.134], "by_temperature_w_per_m_k": {"100 K": 0.137, "150 K": 0.143, "200 K": 0.146, "250 K": 0.147, "300 K": 0.148, "400 K": 0.148, "500 K": 0.149, "600 K": 0.149}}, "run_times": ["r²SCAN+rVV10 relaxation, perturbation theory and Allen–Feldman sums in our DFT code (100 atoms): 1,112 s on 16 vCPUs (AMD EPYC)."]}